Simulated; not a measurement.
{"formula": "C12H12NO2P", "space_group": "P2_1", "property": "band gap", "method": {"name": "HSE06, without phonons or spin–orbit coupling, but for the values that name the coupling", "program": "dft", "known_error": "In our tests on crystals of molecules or rare-gas atoms, HSE06's gap was 2 to 4.6 eV narrower than our G₀W₀'s and 3.8 narrower than one measured band gap, though 0.3 above one edge of absorption."}, "notes": ["HSE06's band edges were sought on its k-mesh, at points where the ground state's bands lie at or near their edges, and where its own levels pointed to a narrower gap. So a place that symmetry doesn't fix is usually taken from those bands, and is only rough.", "Coordinates of k are in the reciprocal axes of the conventional cell."], "values": {"band_gap_eV": 4.92, "gap_type": "indirect, but nearly direct", "valence_top_at": "zone-boundary point k = (0, 0.5, 0.5)", "conduction_bottom_at": "near k = (0.02, 0.42, −0.03)", "least_direct_gap_eV": 4.94, "least_direct_gap_at": "zone-boundary point k = (0, 0.5, 0.5)", "band_gap_with_spin_orbit_eV": 4.92}, "structure": {"cell": {"a": 8.435, "b": 5.668, "c": 11.715, "beta": 104.42}, "sites": [["C", "2a", 0.0273, 0, 0.1985], ["C", "2a", 0.0466, 0.7073, 0.8524], ["C", "2a", 0.0454, 0.3801, 0.1096], ["C", "2a", 0.1853, 0.637, 0.4928], ["C", "2a", 0.1934, 0.9647, 0.2105], ["C", "2a", 0.211, 0.4265, 0.4391], ["C", "2a", 0.2123, 0.3466, 0.122], ["C", "2a", 0.2743, 0.6859, 0.6071], ["C", "2a", 0.2866, 0.138, 0.1723], ["C", "2a", 0.3243, 0.2633, 0.5003], ["C", "2a", 0.3884, 0.5232, 0.6686], ["C", "2a", 0.4121, 0.3102, 0.6149], ["H", "2a", -0.0129, 0.5407, 0.0694], ["H", "2a", 0.0467, 0.3658, 0.7737], ["H", "2a", 0.0958, 0.7636, 0.4462], ["H", "2a", 0.1767, 0.7324, 0.8625], ["H", "2a", 0.1417, 0.3874, 0.3501], ["H", "2a", 0.2501, 0.8016, 0.2485], ["H", "2a", 0.2546, 0.8493, 0.6497], ["H", "2a", 0.2854, 0.4792, 0.0921], ["H", "2a", 0.3561, 0.0866, 0.8572], ["H", "2a", 0.3432, 0.0982, 0.4589], ["H", "2a", 0.4411, 0.85, 0.0232], ["H", "2a", 0.4968, 0.1795, 0.6632], ["P", "2a", 0.4991, 0.5961, 0.816], ["O", "2a", 0.3412, 0.2515, 0.8786], ["O", "2a", 0.4246, 0.8091, 0.8579], ["N", "2a", 0.4977, 0.8424, 0.1115]], "relaxed_in": "r²SCAN+rVV10", "starting_structure": "a measured one from the Crystallography Open Database"}, "ground_state": {"method": "r²SCAN+rVV10", "program": "dft", "energy_above_hull_meV_per_atom": 250, "band_gap_eV": 3.9, "magnetic_order": "none"}, "notes_on_the_results": {"notes": ["At their nearest, the two edges' k-points lie 0.28 Å⁻¹ apart.", "Spin–orbit coupling doesn't change the gap in r²SCAN on this structure, and so is taken not to change HSE06's."]}, "run_times": {"this_property": ["HSE06 single point with band energies (56 atoms, 12 k-points, bands at 9 k-points): 31 s on 16 vCPUs (AMD EPYC).", "r²SCAN single point, 2 runs (56 atoms): 11 s (18 k-points) and 18 s (80 k-points) on 16 vCPUs (AMD EPYC).", "r²SCAN single point with band energies, 4 runs (56 atoms, 18 k-points): from 13 s (bands at 10 k-points) to 35 s (bands at 61 k-points) on 16 vCPUs, summing to 1.7 min.", "r²SCAN+SOC single point with band energies (56 atoms, 18 k-points, with a search for the band edges over many further k-points): 2.1 min on 16 vCPUs (Intel Xeon).", "Together these used 77 vCPU-minutes.", "Of these, the runs added for a study of the band edges with spin–orbit coupling (methods run: r²SCAN, r²SCAN+SOC) used 69 vCPU-minutes.", "A calculation may also rest on runs that weren't added for it."]}}